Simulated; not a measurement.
{"formula": "TiFe", "space_group": "Pm-3m", "property": "sound speeds, the Debye temperature, and rough estimates of the thermal conductivity", "method": {"name": "Christoffel's equation for sound, starting from the crystal as relaxed in optB88-vdW", "program": "VASP 6.6.1", "run_in": "optB88-vdW", "by_quantity": ["Debye temperature, longitudinal speed of sound, transverse speed of sound: optB88-vdW, from the elastic constants"], "in_general": "The elastic constants, from strained cells in the ground state's own method, give the speeds and the Debye temperature. Cahill's model gives the conductivity of a glass, and Slack's formula a rough one for the crystal, with no scattering calculated and the anharmonicity guessed from Poisson's ratio. In our test on 51 measured crystals, with r²SCAN's elastic constants, Slack's was typically off by a factor of 2.6, either way. The ground state's own program gives the stresses. Our own scripts fit the elastic constants to them, and apply the published formulas."}, "structure": {"cell": {"a": 2.943}, "sites": [["Ti", "1a", 0, 0, 0], ["Fe", "1b", 0.5, 0.5, 0.5]], "relaxed_in": "optB88-vdW", "starting_structure": "a measured one from the Crystallography Open Database"}, "values": {"longitudinal_sound_speed_of_a_polycrystal_in_km/s": 6.94, "shear_sound_speed_of_a_polycrystal_in_km/s": 3.76, "Debye_mean_of_the_sound_speeds_in_km/s": 4.15, "highest_sound_speed_in_any_direction_in_km/s": 7.6, "lowest_sound_speed_in_any_direction_in_km/s": 3.27, "acoustic_impedance_of_a_polycrystal_in_MRayl": 46.9, "Debye_temperature_from_the_elastic_constants_in_K": 530, "least_lattice_thermal_conductivity_at_300_K_by_Cahill's_model_in_W/(m_K)": 1.2, "lattice_thermal_conductivity_at_300_K_by_Slack's_formula_in_W/(m_K)": null}, "notes_on_the_results": {"notes": ["Sound, from the elastic constants by VASP's optB88-vdW: in a polycrystal 6.94 km/s lengthwise and 3.76 in shear, from a bulk modulus of 198 GPa, a shear modulus of 95.7 GPa and a density of 6.76 g/cm³. Its acoustic impedance is 46.9 MRayl.", "The three waves' speeds in km/s are 7.60, 3.27 and 3.27 along a. Over all directions they range from 3.27 to 7.60.", "Debye temperature: 530 K, from a mean speed of 4.15 km/s, which is over the single crystal's directions and weights the slowest waves most.", "Cahill's model gives 1.20 W/(m K) at 300 K for the conductivity that its lattice would have as a glass, which is roughly the least that it could have.", "In optB88-vdW it is a metal, whose electrons carry and scatter heat, so Slack's estimate is left out."]}, "run_times": {"this_calculation": ["The learned potential PET-OMat, finite-difference Hessian to precondition DFT's relaxation, 2 runs (2 atoms): 1 s each on 4 vCPUs (Intel Xeon).", "VASP, optB88-vdW relaxation in a fixed cell for the elastic constants, 2 runs (2 atoms, 28×28×28 k-mesh, 1 step): 3.6 to 3.8 min each on 16 vCPUs (AMD EPYC).", "Together these used 2.0 vCPU-hours."]}}